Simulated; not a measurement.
{"property": "adsorption energy", "adsorbate": "VCp2", "adsorbate_name": "bis(cyclopentadienyl)vanadium", "adsorbate_formula": "C10H10V", "surface": "bare Cu(111)", "series": ["Adsorption of compounds of V on bare Cu(111), changing the ligands", "Adsorption of the compounds MCp2 on bare Cu(111), changing the central atom M", "Adsorption of VCp2 on the metals, nitrides and oxides that meet in selective deposition, changing the surface"], "definition": "The energy of the slab with one adsorbate, less those of the relaxed clean slab and the free adsorbate, so that a negative one means binding. It has no zero-point, thermal or spin–orbit term.", "method": "Plane-wave PAW DFT, with a dipole correction and Gaussian smearing of 0.2 eV, extrapolated to none. r²SCAN+rVV10 relaxed the slabs at a cutoff of 570 eV with a shifted 2×2 mesh, and their energies are single points with a shifted 4×4 mesh. rev-vdW-DF2 and vdW-DF2 each relaxed the lowest structure and its references again, with no search of its own (so a looser form may be lower in it) and with the slab scaled to its own lattice, at 510 eV (570 for vdW-DF2). The free adsorbate is in a box, at Γ with 0.01 eV of smearing, relaxed from a conformer that the learned potential OrbMol chose. The DFT code's cutoffs are the middle of a smooth edge, and its single points have its search for lower electronic states. Its runs with the adsorbate are spin-polarised, with a free moment.", "slab": "The slab was cut from the bulk crystal, with 4 atomic layers. The lowest 2 are held at the bulk's places. Its cell has 64 Cu, and one adsorbate on one side, which is 1.14 per nm².", "search": "The learned potential PET-MAD with D3 and another learned potential proposed poses from 240 starts and 48 further moves. DFT took a few steps in 14 trials, and went on to relax 3. The search was for the whole molecule, and didn't look for its reactions, whose products may lie much lower. A further search with PET-MAD, from 80 more starts, let the molecule's ligands slip on its metal, and DFT's trials include its best whole poses. Starts were put in contact, so a barrier may lie between the gas and a structure here.", "known_errors": "Against 16 measured energies of NH₃ and small organic molecules on Cu, Ag, Au and Pt, r²SCAN+rVV10 failed our check. It missed them by 0.22 eV on average (31% of their mean), always binding too strongly, and changes between like cases by 0.22 eV (42%). The other methods' errors in the energies were 11% in rev-vdW-DF2, 34% in vdW-DF2 and 55% in RPBE (4 cases). None of those adsorbates had V. Against the RPA on its own structures, on Cu, Ru, Mo and TiN, r²SCAN+rVV10 bound molecules more strongly by 0.42 eV on average (44%, in 38 cases), and atoms and radicals by 0.45 eV (12%, in 17). rev-vdW-DF2 did so by 21% and 13%. In 70 random cases, two searches that were at least as thorough as this one differed by over 0.05 eV in five (by up to 1.2 eV, or about 50%), and in a sixth only one of them found a minimum with the molecule whole. So a lower structure is missed in a few per cent or more. In 25 cases, 1.3 to 2 times the area moved the energy by 0.02 eV on average (1%), and 0.19 at most. On ten metallic faces two more held layers moved CO's and O's energies by 0.06 eV on average (2%), and by 0.13 at most.", "adsorption_energy_eV": {"r²SCAN+rVV10": -0.81, "rev-vdW-DF2": -0.61, "vdW-DF2": -0.47}, "agreement": "The 3 functionals agree on the sign. They span 0.34 eV, or 42% of r²SCAN+rVV10's value.", "log10_of_the_desorption_rate_per_s": {"about": "Only an estimate, which takes the binding energy for the barrier. Its prefactor of 1e16 per second is assumed, and could be off by two or three powers of ten. Each 0.1 eV of error in the energy is about another, and r²SCAN+rVV10 mostly binds too strongly, so the true rate is probably higher, and may lie outside the range. A reaction may come first.", "150 °C": {"r²SCAN+rVV10": 6, "range_over_the_functionals": [6, 10]}, "300 °C": {"r²SCAN+rVV10": 9, "range_over_the_functionals": [9, 12]}}, "in_r²SCAN+rVV10": {"geometry": {"about": "A bond here is a distance within 0.4 Å of the sum of two covalent radii, or 0.3 Å with H, and a partial one within about 0.7 Å.", "binding": "Its C is near enough to the surface's Cu for a long or partial bond.", "bonds_to_the_surface": {"adsorbate C (which had bonds to 2 C, 1 H and 1 V) to surface Cu": {"ang": [2.71], "bond_index_ICOBI": [0.03]}}, "height_of_its_lowest_C_over_the_outermost_Cu_ang": 2.73, "largest_move_in_the_slab_but_for_H_ang": {"Cu": 0.03}, "shortest_distance_to_its_periodic_images_ang": 5.71}, "parts_of_the_energy_eV": {"straining_the_slab": 0.02, "straining_the_adsorbate": 0.01, "between_its_periodic_images_without_the_slab": -0.01, "joining_the_two_in_those_shapes": -0.83}, "rVV10's_term_within_the_whole_eV": -0.53, "bader_charges_e": {"net_on_the_adsorbate's_atoms": 0.04, "at_its_closest_bonds_before_and_after": {"adsorbate C (which had bonds to 2 C, 1 H and 1 V)": [-0.16, -0.2], "surface Cu": [-0.03, 0.04]}}, "dipole_of_the_free_adsorbate_debye": 0.0, "work_function_clean_and_covered_eV": [4.93, 3.81], "d_band_centre_of_the_clean_site_from_the_fermi_level_eV": {"Cu": -2.6}, "moments_muB": {"free_adsorbate": 3.0, "clean_slab": 0.0, "slab_with_the_adsorbate": 3.0, "of_which_on_the_adsorbate_by_hirshfeld": 3.0}, "structure": {"about": "In Å, from the slab's nearest atom, with z along the outward normal.", "cell_ang": [[10.07, 0.0, 0.0], [-5.035, 8.721, 0.0], [0.0, 0.0, 27.0]], "adsorbate": ["V -1.19 0.70 4.65", "C -1.65 1.79 6.57", "C -0.26 1.49 6.55", "C -0.12 0.08 6.54", "C -1.42 -0.49 6.55", "C -2.36 0.56 6.57", "H -2.09 2.78 6.58", "H 0.54 2.21 6.54", "H 0.81 -0.46 6.51", "H -1.65 -1.55 6.54", "H -3.44 0.45 6.58", "C -0.18 0.10 2.71", "C -0.32 1.52 2.72", "C -1.71 1.82 2.74", "C -2.43 0.59 2.74", "C -1.48 -0.47 2.72", "H 0.76 -0.45 2.72", "H 0.49 2.23 2.73", "H -2.14 2.81 2.77", "H -3.50 0.49 2.78", "H -1.72 -1.53 2.73"], "nearest_atoms_of_the_slab": ["Cu 0.00 0.00 0.00", "Cu -1.28 2.21 0.00", "Cu -2.56 0.00 -0.01", "Cu 1.25 2.20 -0.04", "Cu -1.28 -2.18 -0.04", "Cu -2.54 4.38 -0.03", "Cu -5.07 0.01 -0.03", "Cu 1.25 -2.18 -0.03", "Cu 2.51 0.01 -0.03", "Cu -3.81 2.20 -0.04", "Cu -3.81 -2.17 -0.03", "Cu -0.02 4.38 -0.03"]}}, "as_the_other_functionals_relaxed_it": {"rev-vdW-DF2": {"lattice_longer_by_percent": 1.3, "binding": "No atom of it is within bonding distance of the surface, and it has no ordinary hydrogen bond.", "distance_from_its_C_to_Cu_ang": 2.91}, "vdW-DF2": {"lattice_longer_by_percent": 5.4, "binding": "No atom of it is within bonding distance of the surface, and it has no ordinary hydrogen bond.", "distance_from_its_C_to_Cu_ang": 3.41}}, "orbital_levels_from_the_vacuum_eV": {"about": "An empty level within 1.2 eV of the vacuum is left out.", "r²SCAN+rVV10": {"free_adsorbate": {"highest_filled": -4.08, "lowest_empty": -1.55}}}, "runs_below": "They are those on the slab with its adsorbate, and any that ran out of memory. The references' had like inputs, and are left out with their warnings. The first steps were stopped after six on purpose, which the DFT code can call a failure.", "run_times": ["relaxations with a learned potential, and not DFT (85 atoms): 18 s on one shared H100.", "search for poses with the learned potential PET-MAD-S 1.6.0 and D3, 2 runs (85 atoms): 1,159 to 1,161 s each on 16 vCPUs (AMD EPYC, Intel Xeon).", "r²SCAN+rVV10 first steps from several poses in the DFT code, 4 runs (85 atoms): 1,480 to 2,496 s each on 8 vCPUs (AMD EPYC).", "r²SCAN+rVV10 relaxation, 5 runs (85 atoms): 284 to 1,023 s each on 8 vCPUs (AMD EPYC, Intel Xeon).", "r²SCAN+rVV10 single point (85 atoms): 857 s on 32 vCPUs (AMD EPYC).", "rev-vdW-DF2 relaxation (85 atoms): 504 s on 8 vCPUs (AMD EPYC).", "rev-vdW-DF2 single point (85 atoms): 149 s on 32 vCPUs (AMD EPYC).", "vdW-DF2 relaxation (85 atoms): 675 s on 8 vCPUs (AMD EPYC).", "vdW-DF2 single point (85 atoms): 223 s on 32 vCPUs (AMD EPYC)."]}